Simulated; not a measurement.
{"formula": "Sr3Ce3NpN8", "space_group": "R-3m", "property": "Bader charges", "method": {"name": "r²SCAN, with Bader's analysis of the density", "program": "our DFT code", "known_error": "In our tests on over 100 crystals, our DFT code's and VASP's mean charges of an element differed by 0.01 e in the median, and by about 0.3 e at most, in perchlorates, where our DFT code's match a calculation with all the electrons."}, "notes": ["Sites are numbered by element in the order of the structure's list, and are given only where an element's atoms differ by 0.05 e or more.", "A Bader charge is not an oxidation state: in a salt it's usually smaller, and in an alloy it also counts how the atoms share the space.", "Our own script averages the atoms' charges, and gives any maximum of the density on a bond between two like atoms of a non-metal or metalloid to those atoms.", "The values leave out spin–orbit coupling.", "The remaining notes are on the crystal's structure and ground state.", "A partly filled 5f shell has several states in r²SCAN, and a calculation can end in one that is up to 0.1 eV per atom above the lowest, with another gap and another ranking of the magnetic orders.", "The ground state's moments on neptunium are the spins alone, without the orbital moments that spin–orbit coupling brings. The real moments on neptunium, and their order, may be quite different, or they may vanish.", "r²SCAN puts the filled 5f levels of neptunium too high and the empty ones too low, so the real gap may be much wider than r²SCAN's.", "With spin–orbit coupling a gap in r²SCAN is usually too narrow, so it needn't be nearer the real one than the gap without.", "r²SCAN can choose the wrong magnetic order, or give one to a crystal that really has none."], "structure": {"cell": {"a": 7.157, "c": 17.935}, "sites": [["Sr", "9d", 0.5, 0, 0.5], ["Ce", "9e", 0.5, 0, 0], ["Np", "3a", 0, 0, 0], ["N", "6c", 0, 0, 0.2642], ["N", "18h", 0.151, 0.849, 0.0615]], "relaxed_in": "r²SCAN", "starting_structure": "a calculated one from the Alexandria database"}, "values": {"mean_charges_e": {"Sr": 1.47, "Ce": 2.02, "Np": 2.26, "N": -1.59}, "charges_of_unlike_sites_e": {"N1": -1.71, "N2": -1.55}, "mean_basin_volumes_Å3": {"Sr": 18.2, "Ce": 17.7, "Np": 14.9, "N": 17.8}}, "ground_state": {"method": "r²SCAN", "program": "our DFT code", "energy_above_hull_meV_per_atom": 7, "magnetic_order": "antiferromagnetic"}, "notes_on_the_results": {"notes": ["The remaining notes are on the crystal's structure and ground state.", "The spins lie 7.2 Å or more apart and hardly couple, so they would be paramagnetic at all but the lowest temperatures."]}, "run_times": {"this_property": ["Our DFT code, r²SCAN single point with Bader charges (30 atoms, 108 k-points, spin-polarised): 3.5 min on 16 vCPUs (Intel Xeon)."]}}